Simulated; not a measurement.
{"formula": "YNbRh2Bi2", "space_group": "Pmn2_1", "property": "lattice thermal conductivity", "of": {"temperature_K": 300}, "method": {"name": "the phonons' Boltzmann equation with three-phonon, four-phonon and isotope scattering, and wave-like tunnelling between branches, on forces from r²SCAN", "program": "The DFT code, phono3py 4.13 and FourPhonon 1.3, with our own scripts for the force constants", "known_error": "In our test of r²SCAN near 300 K on 44 crystals that are bonded in three dimensions, it lay typically 13% above single crystals' measured values and 50% above polycrystals', and one in ten was off by a factor of 2."}, "notes": ["The crystal is taken as perfectly ordered, and any mixing of its elements on one kind of site, as in a solid solution, would usually lower the conductivity, and greatly if their masses differ widely.", "The conductivity is a mean over directions, for the perfect lattice as it is at 0 K, whether or not that survives to this temperature.", "The force constants were fitted to the forces in 118 randomly displaced supercells, with Born charges found by perturbation theory with r²SCAN.", "The strongest bonds set the cubic forces' share, which says little of a loosely held atom.", "The carriers' medians are weighted by the heat that each mode carries, and that of the free path needn't be the product of the other two. These medians follow whichever modes still carry the heat, so more scattering can raise them.", "Branches are counted from the lowest at each wavevector.", "The phonons' mesh has 819 wavevectors, and a listed mode's share of the heat is that of all its equivalent wavevectors together. The modes nearest Γ also stand for the longer waves that the mesh misses, so their shares, and those of the lowest frequencies, depend on the mesh.", "Tunnelling between branches is in the conductivity, and is left out of the shares of the heat and of the medians.", "The grains' walls are taken to scatter every phonon. The values by axis within one grain include tunnelling.", "An element's sites are numbered in the order in which the structure lists them.", "Wavevectors q are in the reciprocal axes of the conventional cell.", "The vibrations are calculated without spin–orbit coupling, which can shift them with such heavy atoms."], "caution": "The crystal's structure or ground state is in some doubt; see the notes after the results.", "values": {"conductivity_W_per_m_K": 5.9, "conductivity_by_axis_W_per_m_K": {"a": 6.4, "b": 5.0, "c": 6.4}, "isotopically_pure_conductivity_W_per_m_K": 5.9, "conductivity_in_100_nm_grains_W_per_m_K": 3.4, "conductivity_by_axis_within_one_100_nm_grain_W_per_m_K": {"a": 3.7, "b": 2.9, "c": 3.7}, "frequency_below_which_heat_is_carried_in_100_nm_grains_cm-1": {"50%": 56, "90%": 101}, "percent_of_heat_by_the_lowest_three_branches_in_100_nm_grains": 64, "lattice_thermal_diffusivity_mm2_per_s": 3.3, "isochoric_heat_capacity_MJ_per_m3_K": 1.78, "heat_carriers": {"median_free_path_nm": 61, "median_speed_km_per_s": 2.1, "median_lifetime_ps": 26, "percent_of_heat_capacity_that_carries_half_the_heat": 1.1}, "frequency_below_which_heat_is_carried_cm-1": {"50%": 45, "90%": 85}, "percent_of_heat_by_frequency_cm-1": {"0 to 40": 43, "40 to 60": 30, "60 to 80": 16, "80 to 100": 6, "100 to 120": 1, "over 120": 5}, "percent_of_heat_by_branch": {"1": 24, "2": 26, "3": 27, "4": 5, "5": 4, "6": 2, "7 to 36": 12}, "modes_that_carry_the_most_heat": [{"branch": 3, "at": "q = (1/13, 1/7, 1/9)", "equivalent_wavevectors": 8, "frequency_cm-1": 40, "speed_km_per_s": 4.0, "lifetime_ps": 42, "percent_of_heat": 2.5}, {"branch": 3, "at": "q = (1/13, 0, 1/9)", "equivalent_wavevectors": 4, "frequency_cm-1": 34, "speed_km_per_s": 4.1, "lifetime_ps": 66, "percent_of_heat": 2.3}, {"branch": 3, "at": "q = (1/13, 0, 0)", "equivalent_wavevectors": 2, "frequency_cm-1": 24, "speed_km_per_s": 4.2, "lifetime_ps": 100, "percent_of_heat": 2.2}, {"branch": 3, "at": "q = (0, 0, 1/9)", "equivalent_wavevectors": 2, "frequency_cm-1": 25, "speed_km_per_s": 4.3, "lifetime_ps": 90, "percent_of_heat": 2.1}, {"branch": 3, "at": "q = (1/13, 1/7, 0)", "equivalent_wavevectors": 4, "frequency_cm-1": 33, "speed_km_per_s": 4.2, "lifetime_ps": 56, "percent_of_heat": 2.0}, {"branch": 3, "at": "q = (0, 1/7, 0)", "equivalent_wavevectors": 2, "frequency_cm-1": 22, "speed_km_per_s": 4.2, "lifetime_ps": 98, "percent_of_heat": 1.9}, {"branch": 3, "at": "q = (0, 1/7, 1/9)", "equivalent_wavevectors": 4, "frequency_cm-1": 33, "speed_km_per_s": 4.1, "lifetime_ps": 50, "percent_of_heat": 1.7}, {"branch": 1, "at": "q = (1/13, 1/7, 1/9)", "equivalent_wavevectors": 8, "frequency_cm-1": 21, "speed_km_per_s": 2.2, "lifetime_ps": 78, "percent_of_heat": 1.4}], "heat_capacity_weighted_anharmonic_linewidth_percent_of_frequency": 0.7, "cubic_forces_at_classical_thermal_displacements_percent_of_harmonic": 15, "four_phonon_percent_of_heat_carrying_phonons_scattering": 4, "tunnelling_percent_of_conductivity": 2}, "structure": {"cell": {"a": 4.57, "b": 9.1, "c": 6.447}, "sites": [["Y", "2a", 0, 0.1251, 0], ["Nb", "2a", 0, 0.6208, 0.0246], ["Rh", "2a", 0, 0.3917, 0.2824], ["Rh", "2a", 0, 0.8485, 0.237], ["Bi", "2a", 0, 0.1264, 0.4957], ["Bi", "2a", 0, 0.6258, 0.535]], "relaxed_in": "r²SCAN", "starting_structure": "a calculated one from the Open Quantum Materials Database"}, "ground_state": {"method": "r²SCAN", "program": "dft", "energy_above_hull_meV_per_atom": 0, "magnetic_order": "none"}, "notes_on_the_results": {"notes": ["The conductivity would be 4% higher without four-phonon scattering, and unchanged in the relaxation-time approximation.", "Our own correction for the longest sound waves, which phono3py's mesh samples poorly, gives 11% of the conductivity.", "By the fitted force constants, the lowest optical mode at Γ is 65 cm⁻¹, moving the atoms mostly along c, with 63% of its kinetic energy on Bi (54% on Bi1), 18% on Y and 16% on Rh (11% on Rh2); and the lowest mode of the waves that double the cell, at q = (0, 1/2, 0), is 37 cm⁻¹, moving the atoms mostly along c, with 54% of its kinetic energy on Bi (39% on Bi2 and 15% on Bi1), 26% on Rh (20% on Rh1) and 15% on Nb. Under 40 cm⁻¹ the fit can be off by tens of cm⁻¹, and can hide a weak instability. A mode can be low because its atoms are heavy, so these shares needn't show which atom is held most loosely.", "A separate calculation of its harmonic spectrum, by frozen waves, found no imaginary mode at its own wavevectors.", "The remaining notes are on the crystal's structure and ground state.", "Spin–orbit coupling narrows the gap in r²SCAN little, if at all. In our tests on such compounds of Pb, Bi or Po, that gap was typically 20 to 30% narrower than HSE06's, which may itself be too wide."]}, "run_times": {"this_property": ["Drawing of randomly displaced supercells: 2 s on 4 vCPUs (AMD EPYC).", "r²SCAN single point, 100 runs: from 9 s (60 atoms, 4 k-points) to 77 s (60 atoms, 12 k-points) on 16 vCPUs, summing to 35 min.", "r²SCAN single point, 22 runs (36 atoms): from 34 s (2×2×2 k-mesh) to 58 s (8 k-points) on 4 vCPUs (Intel Xeon), summing to 16 min.", "r²SCAN DFPT permittivity and Born charges with their ground state (12 atoms, 96 k-points, further k-points of its own for the field's response): 2.2 min on 16 vCPUs (Intel Xeon).", "phono3py and FourPhonon, phonon Boltzmann transport with three-phonon scattering and randomly sampled four-phonon processes, after a fit of force constants to given forces (12 atoms, 819 three-phonon q-points): 3.7 min on 16 vCPUs (AMD EPYC).", "Together these used 12 vCPU-hours."]}}